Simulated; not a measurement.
{"formula": "Cs2MnBr4Cl2", "space_group": "I4/mmm", "property": "orbital make-up of the electronic states", "method": {"name": "r²SCAN+U+rVV10 (U = 1.7 eV on Mn), with Löwdin's projections of the states", "program": "our DFT code", "known_error": "In our tests on eleven compounds of Cr to Ni, VASP's U, which acts on other orbitals than our DFT code's, gave the d states 1 to 9 points more of the valence edge, in one made the lowest empty state another band's, and moved the d states' centre up by up to 0.4 eV and the anion's p down by up to 0.6 in the five where those were compared, while another choice of orbitals often changes a share by 10 to 60% of itself."}, "notes": ["Our DFT code projects the states on free atoms' orbitals, made orthogonal by Löwdin's method, and our own script averages over energy, so counts and shares are approximate.", "A shell's centre is the mean energy of the middle 80% of its filled states, over all its element's atoms, and its marks are the means around their 10% and 90% points. Its count includes its share of the bonds, so a formally empty shell has one too.", "Energies are from the valence-band top, and states are counted down to −12 eV, or −17 for Cs 5p, Br 4p and Cl 3p. A shell may have gaps between its marks, so its centre is a mean and needn't be a level. Weight in a distant band can pull a mark far out, and the centre too.", "The U lowers the filled states of the shell that it acts on and raises the empty ones, so these figures depend on its size.", "The shares of the highest filled and the lowest empty state are means over any states that are degenerate with them. Those within 0.3 eV can differ, since a flatter band nearby can outweigh that state.", "The rest of the states lies in shells that aren't named, such as most elements' outer s, or in no orbital, as between the atoms. Most metals' empty p shells aren't projected on, so their neighbours' counts and shares take in part of that weight.", "The empty d shell of Cs isn't projected on, so the other atoms' shares take in part of that weight.", "These states are calculated without spin–orbit coupling, which would split Br 4p and Cs 5p.", "The remaining notes are on the crystal's structure and ground state.", "In our tests on five chlorides and bromides, the gap in r²SCAN with a U was up to 1.5 eV too narrow.", "r²SCAN+U+rVV10 can choose the wrong magnetic order, or give one to a crystal that really has none."], "caution": "The crystal's structure or ground state is in some doubt; see the notes after the results.", "structure": {"cell": {"a": 7.298, "c": 10.611}, "sites": [["Cs", "4d", 0, 0.5, 0.25], ["Mn", "2a", 0, 0, 0], ["Br", "8h", 0.241, 0.241, 0], ["Cl", "4e", 0, 0, 0.2166]], "relaxed_in": "r²SCAN+U+rVV10 (U = 1.7 eV on Mn)", "starting_structure": "a calculated one from the Alexandria database"}, "values": {"filled_shells": {"Cs 5p": {"electrons_per_atom": 6.0, "centre_eV": -6.52, "lower_mark_eV": -6.6, "upper_mark_eV": -6.1}, "Mn 3d": {"electrons_per_atom": 5.1, "centre_eV": -4.21, "lower_mark_eV": -4.8, "upper_mark_eV": -2.2}, "Br 4p": {"electrons_per_atom": 5.5, "centre_eV": -1.56, "lower_mark_eV": -3.5, "upper_mark_eV": -0.5}, "Cl 3p": {"electrons_per_atom": 5.5, "centre_eV": -2.19, "lower_mark_eV": -4.0, "upper_mark_eV": -0.8}}, "shares_within_0.3_eV_of_the_valence_band_top_percent": {"Br 4p": 99, "the rest": 1}, "shares_within_0.3_eV_of_the_conduction_band_bottom_percent": {"Br 4p": 61, "Mn 3d": 27, "Cl 3p": 9, "the rest": 2}, "shares_of_the_highest_filled_state_percent": {"Br 4p": 100}, "shares_of_the_lowest_empty_state_percent": {"Br 4p": 43, "Mn 3d": 34, "Cl 3p": 20, "the rest": 3}}, "ground_state": {"method": "r²SCAN+U+rVV10", "program": "our DFT code", "energy_above_hull_meV_per_atom": 46, "magnetic_order": "antiferromagnetic"}, "notes_on_the_results": {"notes": ["The highest energy at which Cs 5p holds most of the states is −6.41 eV, and the next band begins 1.55 eV above that.", "The remaining notes are on the crystal's structure and ground state.", "The electrons with a U may settle in several states, and this is the lowest that a search found in this cell."]}, "run_times": {"this_property": ["Our DFT code, r²SCAN+U+rVV10 single point with density of states (18 atoms, 48 k-points, 384-point k-mesh for the density of states, spin-polarised): 2.5 min on 16 vCPUs (Intel Xeon)."]}}